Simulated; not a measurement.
{"formula": "HoRhGe2", "space_group": "Immm", "property": "plasma frequency and Fermi velocity", "method": {"name": "r²SCAN", "program": "Our DFT code and BoltzTraP2 26.3.1", "known_error": "In our tests on 28 metals, its plasma frequencies missed the measured ones by 13% in the median and were mostly too high, most of all in the magnets Fe and FeSn, at 1.7 and 2.6 times the measured."}, "notes": ["BoltzTraP2 interpolated the bands from 920 irreducible k-points. The sums over the Fermi surface are at 300 K, without spin–orbit coupling. The plasma frequency is Drude's, unscreened. All electrons are taken to have one mean free path λ, which isn't calculated. Correlations that make electrons heavier are left out.", "The remaining notes are on the crystal's structure and ground state.", "Ho is calculated as trivalent, with its 4f electrons held in the core, so their moment and levels are left out. Its PAW file is pslibrary's, regenerated with an added f projector that was set by agreement with VASP."], "values": {"plasma_frequency_eV": 3.28, "rms_fermi_velocity_1e5_m_per_s": 5.66, "resistivity_times_mean_free_path_1e-16_ohm_m2": 26.8, "lowest_plasma_frequency_eV": 1.93, "highest_plasma_frequency_eV": 4.88, "resistivity_times_mean_free_path_along_best_axis_1e-16_ohm_m2": 12.6, "resistivity_times_mean_free_path_along_worst_axis_1e-16_ohm_m2": 68.5}, "structure": {"cell": {"a": 4.248, "b": 8.832, "c": 15.838}, "sites": [["Ho", "4g", 0, 0.2352, 0], ["Ho", "4i", 0, 0, 0.2059], ["Rh", "8l", 0, 0.2483, 0.3538], ["Ge", "4i", 0, 0, 0.4215], ["Ge", "4j", 0.5, 0, 0.0774], ["Ge", "8l", 0, 0.3467, 0.1985]], "relaxed_in": "r²SCAN", "starting_structure": "a calculated one from the Open Quantum Materials Database"}, "ground_state": {"method": "r²SCAN", "program": "our DFT code", "energy_above_hull_meV_per_atom": 0, "magnetic_order_without_4f_moments": "none"}, "notes_on_the_results": {"notes": ["The plasma frequency is 4.88 eV along a, 2.17 along c and 1.93 along b, with a root mean square of 3.28. On their own k-mesh, these sums have 0.24 states per eV and atom at the Fermi level.", "The resistivity times λ is 12.6 × 10⁻¹⁶ Ω m² along a, 55.6 along c and 68.5 along b, with a harmonic mean of 26.8."]}, "run_times": {"this_property": ["Our DFT code, r²SCAN single point with band energies, 7 runs (16 atoms, 160 k-points): from 17 s (bands at 60 k-points) to 60 s (bands at 920 k-points) on 16 vCPUs (AMD EPYC), summing to 4.9 min.", "BoltzTraP2, band interpolation and Boltzmann transport, 4 runs (16 atoms, 7 bands): from 3 s (60 irreducible k-points) to 10 s (920 irreducible k-points) on 4 vCPUs (AMD EPYC), summing to 24 s.", "Together these used 79 vCPU-minutes."]}}